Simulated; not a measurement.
{"formula": "Nb2Ni9Ga", "space_group": "P4/mmm", "property": "Bader charges", "method": {"name": "r²SCAN, with Bader's analysis of the density", "program": "our DFT code", "known_error": "In our tests on over 100 crystals, our DFT code's and VASP's mean charges of an element differed by 0.01 e in the median, and by about 0.3 e at most, in perchlorates, where our DFT code's match a calculation with all the electrons."}, "notes": ["Sites are numbered by element in the order of the structure's list, and are given only where an element's atoms differ by 0.05 e or more.", "A Bader charge is not an oxidation state: in a salt it's usually smaller, and in an alloy it also counts how the atoms share the space.", "Our own script averages the atoms' charges, and gives any maximum of the density on a bond between two like atoms of a non-metal or metalloid to those atoms.", "Electrons between the atoms, as in an electride, count as an atom's unless the density has a maximum there."], "values": {"mean_charges_e": {"Nb": 1.27, "Ni": -0.33, "Ga": 0.38}, "charges_of_unlike_sites_e": {"Ni1": -0.15, "Ni2": -0.4, "Ni3": -0.41, "Ni4": -0.29}, "mean_basin_volumes_Å3": {"Nb": 12.1, "Ni": 11.7, "Ga": 11.5}}, "structure": {"cell": {"a": 3.619, "c": 10.751}, "sites": [["Nb", "2g", 0, 0, 0.3262], ["Ni", "1c", 0.5, 0.5, 0], ["Ni", "2e", 0, 0.5, 0.5], ["Ni", "2h", 0.5, 0.5, 0.3326], ["Ni", "4i", 0, 0.5, 0.1629], ["Ga", "1a", 0, 0, 0]], "relaxed_in": "r²SCAN", "starting_structure": "a calculated one from the Alexandria database"}, "ground_state": {"method": "r²SCAN", "program": "our DFT code", "energy_above_hull_meV_per_atom": 42, "magnetic_order": "none"}, "run_times": {"this_property": ["Our DFT code, r²SCAN single point with Bader charges (12 atoms, 588 k-points): 79 s on 4 vCPUs (Intel Xeon)."]}}